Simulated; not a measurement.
{"formula": "Au3Sb", "space_group": "Cmcm", "property": "orbital make-up of the electronic states", "method": {"name": "r²SCAN, with Löwdin's projections of the states", "program": "our DFT code", "known_error": "In our tests on 61 crystals, our DFT code and VASP agreed within 0.05 eV on a centre and 1 point on a share nine times in ten, but another choice of orbitals often changes a share by 10 to 60% of itself, and typically moves a centre by 0.1 eV, or by 0.3 for an early metal's d and 0.7 for a metal's p."}, "notes": ["Our DFT code projects the states on free atoms' orbitals, made orthogonal by Löwdin's method, and our own script averages over energy, so counts and shares are approximate.", "A shell's centre is the mean energy of the middle 80% of its filled states, over all its element's atoms, and its marks are the means around their 10% and 90% points. Its count includes its share of the bonds, so a formally empty shell has one too.", "Energies are from the Fermi level, and states are counted down to −12 eV, or −17 for Sb 5s and Sb 5p. A shell may have gaps between its marks, so its centre is a mean and needn't be a level. Weight in a distant band can pull a mark far out, and the centre too.", "Densities of states are of both spins, and are converged to about 5%, except beside narrow peaks and in dips. Those at the Fermi level are averaged over about 0.1 eV, so beside a steep edge they take in its tail.", "The rest of the states lies in shells that aren't named, such as most elements' outer s, or in no orbital, as between the atoms. Most metals' empty p shells aren't projected on, so their neighbours' counts and shares take in part of that weight.", "These states are calculated without spin–orbit coupling, which would split Au 5d and Sb 5p."], "structure": {"cell": {"a": 6.927, "b": 9.891, "c": 4.629}, "sites": [["Au", "4c", 0, 0.1901, 0.25], ["Au", "8g", 0.2098, 0.9166, 0.25], ["Sb", "4c", 0, 0.6451, 0.25]], "relaxed_in": "r²SCAN", "starting_structure": "a calculated one from the Alexandria database"}, "values": {"filled_shells": {"Au 5d": {"electrons_per_atom": 9.7, "centre_eV": -4.52, "lower_mark_eV": -6.2, "upper_mark_eV": -2.7}, "Sb 5s": {"electrons_per_atom": 1.9, "centre_eV": -9.33, "lower_mark_eV": -11.5, "upper_mark_eV": -2.4}, "Sb 5p": {"electrons_per_atom": 3.4, "centre_eV": -4.08, "lower_mark_eV": -7.2, "upper_mark_eV": -0.7}}, "states_at_the_fermi_level_per_eV_per_atom": 0.29, "mean_states_per_eV_per_atom_in_ranges_from_the_fermi_level": {"−1.5 to 0 eV": 0.35, "−0.3 to 0 eV": 0.32, "0 to 0.3 eV": 0.29, "0 to 1.5 eV": 0.34}, "shares_at_the_fermi_level_percent": {"Sb 5p": 38, "Au 5d": 20, "Sb 5s": 5, "the rest": 37}, "states_at_the_fermi_level_per_eV_per_atom_of_its_element": {"Au 5d": 0.075, "Sb 5s": 0.057, "Sb 5p": 0.44}}, "ground_state": {"method": "r²SCAN", "program": "our DFT code", "energy_above_hull_meV_per_atom": 116, "magnetic_order": "none"}, "notes_on_the_results": {"notes": ["Within 1.5 eV of the Fermi level the density of states, per eV and atom and averaged over about 0.1 eV, is highest (0.45) at the lower end of that range. Within 1.5 eV of the Fermi level it is lowest (0.28) at +0.10 eV.", "The remaining notes are on the crystal's structure and ground state.", "Another structure of this formula, one from Alexandria in space group Pnma, lies 47 meV per atom below the crystal."]}, "run_times": {"this_property": ["Our DFT code, r²SCAN single point with density of states (8 atoms, 288 k-points, 2,016-point k-mesh for the density of states): 20 s on 16 vCPUs (AMD EPYC)."]}}